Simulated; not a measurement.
{"material": "amorphous SiO₂/largely crystalline HfO₂ with an oxide layer of V, at 10.9×10¹⁴ cations/cm²", "family": "thinner and thicker dipole layers between amorphous silica and largely crystalline hafnia", "design": {"dopant": "V", "codopant": null, "share": 50, "cations": 12}, "added_cations_1e14_per_cm2": {"V": 10.88}, "method": "Learned potentials made this structure. NEP89 quenched the two films, and PET-MAD relaxed them, and then, with every mass set to 25 u, melted the middle of the stack at 5000 K, held it at 3200 K for 4.5 ps, cooled it to 1400 K in 9 ps and then to 100 K, and relaxed it. r²SCAN at 500 eV (PAW, Γ point, dipole correction) then relaxed it for up to 12 steps, towards 0.12 eV/Å. Atoms tagged 0 stayed where the potentials put them, and those tagged 2 moved as one body. The undoped stacks' and crystalline oxides' values were calculated beforehand in the DFT code, with the same PAW files. A threshold shift is the vacuum step of a blank, which is the same stack with a layer of HfO₂, less this stack's. Each film's order is measured by the strongest Bragg peak of its outermost 12 cations, which is 1 in a perfect crystal. With only that many atoms, even a glass has a sizeable peak by chance. They are mostly atoms that are held during the melt, so either film can be less ordered nearer the layer. A cell counts only if a chain of bonds to oxygen joins the silica to the hafnia. By our own rule, a bond is within 1.25 times the sum of two covalent radii, or 3.1 Å for Ag, Cd, Hg, Tl, Pb, Bi and Po. This test wasn't applied to the blank's cells, or to those of the check against measurements. The blank's layer has as many cations as this one. What HSE06 adds to the blank is taken from a blank with eight.", "check_against_measurements": "At this dose the method failed its check. With La, Al and Y, mean shifts from the blank were 0.37 V off, where predicting no shift gives 0.29, though the three came out in the measured order. From the stack with no layer, which wasn't the check's zero, they were 0.20 V off. The measured values were interpolated or scaled from other doses, and the other elements and quantities are unchecked at this one. No measured shift was compared for V.", "limits": "There is no silicon channel, gate metal or fixed charge, and the layer was put at the interface by hand. The potentials have no explicit long-range electrostatics. PET-MAD's energies favour large dipoles more than r²SCAN's do, so it probably exaggerates differences between layers. The slab's free faces can set its gap. The melt's height is fixed by an assumed volume for each oxide, which the added thickness mostly repeats.", "zero_of_the_shifts": "The blank only adds HfO₂ to HfO₂, which should shift nothing, yet its vacuum step lies 0.41 ± 0.05 V from that of the stack with no layer, for an unknown cause. So the zero of these shifts is unsure by about that much, and those from the blank were mostly more negative than the measured ones.", "threshold_shift_of_all_cells_V": {"mean": -0.652, "standard_error": 0.079, "cells": 111, "mean_from_the_stack_with_no_layer": -0.259}, "r2SCAN": {"vacuum_step_hafnia_less_silica_eV": -2.76, "slab_gap_eV": 1.042, "highest_filled_state_shares": {"O": 0.94, "Si": 0.02, "Hf": 0.0, "V": 0.03}, "lowest_empty_state_shares": {"O": 0.21, "Si": 0.0, "Hf": 0.01, "V": 0.78}, "threshold_shift_V": 0.768, "largest_force_left_eV_per_angstrom": 0.102, "dopants": {"V": {"effective_coordination_number": 3.8, "oxygen_bond_angstrom": 1.724, "share_of_its_oxygens_on_Si": 0.2, "share_of_its_oxygens_on_Hf": 0.35}}, "strongest_Bragg_peak_of_the_outermost": {"Hf": 1.0, "Si": 0.56}, "fewest_bonds_to_cut_to_part_the_films": 4, "Si_O_Si_bridges": 44, "oxygens_on_one_Si": 8, "O_O_bonds": 0}, "structure_from_the_learned_potentials": {"cell_angstrom": [10.5, 10.5, 33.0], "elements": "O O Si O Si Si Si O O O O Si O O O O O O O Si O Si O Si O Si Si O O Si O Si O O O O O Si O O Si O Si Si O O Si O O O O Si Si O O O Si O Si O O O O O O O O Si O Si Si O Hf O O Hf O Hf O O Hf O Hf O O O O O Hf Hf O O Hf O O O O Hf O O Hf O O O O O O O Hf Hf O O O O Hf O Hf O Hf Hf O O Hf Hf Hf O O Hf O O Hf O Hf O O O O Hf O Hf O O O O V O O V O O O O V O O O O V V O O V O V O V O O V O O O O V O O V O O O V O O O O O", "tags": "011100011011011010010101011011011011110001000101111110110001100010011101221111111222212112211211212112111122122121222221122211212222211122112121111111111111111111111111111111111111111111", "positions_angstrom": [[1.367, 3.552, 9.501], [1.087, 5.254, 11.404], [6.835, 4.946, 10.033], [3.234, 6.234, 12.146], [2.68, 0.043, 7.706], [1.785, 3.06, 8.004], [7.221, 2.867, 6.39], [4.956, 9.868, 13.036], [8.976, 9.148, 11.49], [1.906, 1.447, 7.938], [7.008, 0.463, 11.761], [4.23, 8.461, 12.742], [5.672, 4.278, 9.093], [9.79, 8.611, 15.785], [5.284, 7.248, 13.009], [3.459, 10.0, 9.052], [3.683, 2.752, 14.125], [0.466, 3.497, 7.079], [2.461, 7.602, 9.031], [2.199, 3.26, 14.508], [6.526, 1.433, 5.988], [2.504, 9.239, 15.102], [8.234, 2.994, 7.742], [8.033, 10.294, 10.767], [9.153, 5.465, 7.012], [4.864, 5.921, 12.163], [8.887, 2.577, 14.605], [6.089, 9.77, 7.222], [9.327, 0.722, 10.37], [5.8, 0.724, 12.752], [8.081, 5.749, 9.33], [10.293, 10.037, 11.015], [9.775, 3.92, 14.837], [5.876, 3.805, 6.602], [1.252, 2.187, 13.81], [0.619, 6.784, 13.441], [5.907, 5.967, 10.912], [1.196, 3.69, 11.072], [10.291, 7.312, 8.325], [7.688, 7.738, 7.8], [4.943, 3.433, 7.913], [9.59, 1.112, 14.38], [8.811, 6.591, 8.133], [9.366, 3.856, 6.859], [3.839, 0.305, 6.558], [3.8, 8.552, 11.179], [5.399, 0.698, 6.954], [2.634, 3.135, 11.677], [9.12, 5.174, 12.622], [10.16, 7.803, 18.357], [2.997, 8.417, 13.79], [1.75, 5.868, 12.747], [8.801, 3.727, 12.004], [5.242, 8.067, 9.012], [7.629, 3.815, 10.879], [8.001, 2.397, 15.972], [3.756, 8.474, 9.584], [8.5, 3.417, 5.47], [6.584, 8.789, 8.39], [4.892, 1.823, 12.01], [1.994, 4.724, 13.897], [1.533, 9.385, 7.409], [3.312, 3.668, 7.703], [7.314, 9.8, 9.438], [8.124, 2.822, 13.186], [0.505, 9.265, 9.802], [5.182, 1.82, 8.145], [0.54, 0.748, 13.768], [10.247, 3.074, 11.521], [4.009, 3.043, 12.558], [1.046, 8.33, 8.588], [0.648, 0.112, 12.257], [8.417, 9.6, 25.996], [4.919, 0.536, 27.523], [8.181, 6.718, 23.382], [6.494, 2.889, 19.956], [1.49, 9.448, 23.596], [4.89, 5.264, 22.099], [0.94, 4.575, 20.405], [4.86, 9.268, 23.855], [10.126, 2.567, 23.514], [10.164, 5.468, 25.714], [1.412, 4.349, 26.0], [3.167, 0.212, 25.711], [3.165, 5.46, 25.705], [4.967, 1.679, 20.241], [10.167, 0.217, 25.703], [8.422, 9.253, 23.899], [1.622, 5.313, 22.208], [6.667, 6.936, 27.096], [1.415, 0.534, 27.524], [8.87, 6.509, 20.292], [5.0, 0.246, 21.543], [1.412, 2.976, 27.474], [1.168, 7.731, 20.372], [6.105, 7.047, 18.927], [4.912, 2.978, 27.478], [8.461, 5.14, 21.969], [3.164, 2.934, 25.518], [4.939, 6.688, 23.636], [6.743, 2.646, 23.423], [8.414, 5.788, 27.53], [7.772, 1.605, 18.8], [0.071, 1.916, 19.904], [1.521, 6.95, 23.604], [1.366, 4.083, 23.817], [10.165, 8.191, 25.517], [6.666, 8.189, 25.513], [6.547, 7.973, 23.413], [10.166, 6.938, 27.102], [4.916, 5.786, 27.519], [3.252, 6.464, 21.778], [10.167, 2.941, 25.516], [8.398, 4.055, 23.851], [3.167, 6.933, 27.093], [3.166, 8.185, 25.509], [10.167, 1.684, 27.098], [6.668, 0.217, 25.706], [6.667, 1.682, 27.101], [3.308, 2.596, 23.422], [1.481, 1.606, 23.736], [8.417, 0.535, 27.524], [1.416, 9.6, 25.995], [3.166, 1.683, 27.102], [10.041, 7.692, 23.414], [4.976, 4.018, 23.854], [8.415, 8.23, 27.469], [3.301, 7.931, 23.336], [4.915, 8.228, 27.467], [8.418, 2.976, 27.471], [4.915, 4.345, 25.999], [6.667, 5.464, 25.708], [8.416, 4.352, 26.001], [6.676, 9.406, 21.967], [10.234, 6.011, 22.316], [3.269, 3.943, 21.965], [1.418, 8.228, 27.468], [4.917, 9.599, 25.995], [5.075, 1.495, 23.29], [8.424, 10.492, 22.275], [1.418, 5.787, 27.525], [3.034, 1.013, 22.028], [6.661, 2.938, 25.52], [2.885, 4.786, 18.381], [1.465, 0.258, 22.42], [6.06, 0.499, 16.985], [3.746, 10.163, 15.625], [0.288, 7.7, 16.591], [5.018, 5.572, 17.16], [1.973, 8.259, 16.268], [6.296, 6.892, 21.501], [2.594, 9.76, 18.919], [4.574, 5.816, 18.635], [8.126, 8.91, 19.706], [6.628, 4.018, 21.861], [7.106, 1.449, 21.584], [10.257, 0.885, 22.301], [1.89, 3.59, 17.795], [1.341, 0.649, 19.091], [1.196, 10.275, 20.783], [0.328, 0.187, 17.988], [2.661, 8.427, 20.004], [9.765, 3.533, 21.843], [10.166, 3.55, 19.878], [0.218, 3.814, 18.115], [5.498, 10.31, 15.445], [9.66, 8.766, 21.726], [4.927, 4.375, 12.604], [7.029, 1.897, 17.326], [6.03, 3.105, 17.909], [6.198, 1.027, 14.293], [2.3, 2.063, 18.564], [0.176, 6.135, 16.001], [9.749, 5.705, 14.25], [5.201, 4.731, 19.922], [8.472, 6.491, 14.685], [9.61, 7.926, 19.954], [1.321, 10.247, 14.729], [6.157, 8.89, 15.366], [8.363, 1.437, 23.784], [6.518, 8.158, 20.085], [3.496, 9.024, 21.537], [2.081, 3.325, 16.12], [5.402, 9.365, 19.852], [3.512, 7.274, 19.073], [8.445, 4.009, 19.924]]}, "structure_after_r2SCAN": {"cell_angstrom": [10.5, 10.5, 33.0], "elements": "O O Si O Si Si Si O O O O Si O O O O O O O Si O Si O Si O Si Si O O Si O Si O O O O O Si O O Si O Si Si O O Si O O O O Si Si O O O Si O Si O O O O O O O O Si O Si Si O Hf O O Hf O Hf O O Hf O Hf O O O O O Hf Hf O O Hf O O O O Hf O O Hf O O O O O O O Hf Hf O O O O Hf O Hf O Hf Hf O O Hf Hf Hf O O Hf O O Hf O Hf O O O O Hf O Hf O O O O V O O V O O O O V O O O O V V O O V O V O V O O V O O O O V O O V O O O V O O O O O", "tags": "011100011011011010010101011011011011110001000101111110110001100010011101221111111222212112211211212112111122122121222221122211212222211122112121111111111111111111111111111111111111111111", "positions_angstrom": [[1.367, 3.552, 9.501], [1.117, 5.187, 11.448], [6.855, 4.921, 10.035], [3.243, 6.198, 12.19], [2.68, 0.043, 7.706], [1.785, 3.06, 8.004], [7.221, 2.867, 6.39], [4.82, 9.863, 13.15], [8.976, 8.941, 11.44], [1.906, 1.447, 7.938], [6.972, 0.153, 11.897], [4.18, 8.424, 12.77], [5.672, 4.278, 9.093], [9.81, 8.489, 15.998], [5.277, 7.238, 13.012], [3.459, 10.0, 9.052], [3.729, 2.636, 14.078], [0.466, 3.497, 7.079], [2.461, 7.602, 9.031], [2.247, 3.132, 14.469], [6.526, 1.433, 5.988], [2.534, 9.118, 15.201], [8.234, 2.994, 7.742], [8.011, 10.134, 10.828], [9.153, 5.465, 7.012], [4.878, 5.894, 12.175], [8.909, 2.486, 14.635], [6.089, 9.77, 7.222], [9.286, 0.633, 10.567], [5.778, 0.63, 12.813], [8.081, 5.749, 9.33], [10.273, 9.907, 11.08], [9.79, 3.823, 14.883], [5.876, 3.805, 6.602], [1.276, 2.058, 13.81], [0.64, 6.68, 13.514], [5.93, 5.934, 10.939], [1.224, 3.634, 11.074], [10.291, 7.312, 8.325], [7.688, 7.738, 7.8], [4.943, 3.433, 7.913], [9.624, 1.016, 14.487], [8.811, 6.591, 8.133], [9.366, 3.856, 6.859], [3.839, 0.305, 6.558], [3.79, 8.54, 11.194], [5.399, 0.698, 6.954], [2.675, 3.062, 11.661], [9.128, 5.072, 12.677], [10.25, 7.545, 18.532], [2.968, 8.326, 13.845], [1.773, 5.785, 12.794], [8.827, 3.637, 12.011], [5.242, 8.067, 9.012], [7.654, 3.786, 10.888], [7.992, 2.335, 16.004], [3.756, 8.474, 9.584], [8.5, 3.417, 5.47], [6.584, 8.789, 8.39], [4.996, 1.78, 11.999], [2.023, 4.614, 13.916], [1.533, 9.385, 7.409], [3.312, 3.668, 7.703], [7.314, 9.8, 9.438], [8.18, 2.692, 13.187], [0.505, 9.265, 9.802], [5.182, 1.82, 8.145], [0.558, 0.611, 13.852], [10.283, 3.008, 11.527], [4.067, 2.982, 12.523], [1.046, 8.33, 8.588], [0.611, -0.105, 12.379], [8.695, 9.375, 26.192], [5.197, 0.31, 27.72], [8.439, 6.533, 23.481], [6.852, 2.684, 20.143], [1.66, 9.199, 23.785], [5.113, 5.047, 22.27], [1.272, 4.624, 20.422], [5.079, 9.06, 24.003], [10.436, 2.366, 23.725], [10.442, 5.243, 25.911], [1.69, 4.124, 26.196], [3.445, -0.013, 25.908], [3.443, 5.234, 25.902], [5.45, 1.39, 20.59], [10.445, -0.008, 25.9], [8.711, 9.04, 24.096], [1.79, 5.053, 22.436], [6.945, 6.71, 27.293], [1.693, 0.309, 27.721], [8.849, 6.4, 20.495], [5.131, -0.118, 21.806], [1.69, 2.751, 27.671], [1.355, 7.604, 20.443], [6.299, 6.821, 19.046], [5.19, 2.752, 27.674], [8.859, 4.916, 22.154], [3.442, 2.708, 25.714], [5.22, 6.469, 23.826], [7.057, 2.482, 23.576], [8.692, 5.562, 27.727], [8.04, 1.473, 18.867], [0.714, 1.862, 20.209], [1.746, 6.68, 23.854], [1.667, 3.866, 24.084], [10.443, 7.966, 25.714], [6.944, 7.964, 25.71], [6.816, 7.809, 23.574], [10.444, 6.713, 27.299], [5.194, 5.561, 27.716], [3.437, 6.207, 22.008], [10.445, 2.716, 25.713], [8.738, 3.841, 24.002], [3.445, 6.707, 27.289], [3.444, 7.96, 25.706], [10.446, 1.459, 27.294], [6.946, -0.009, 25.903], [6.945, 1.457, 27.298], [3.616, 2.37, 23.622], [1.774, 1.371, 23.97], [8.695, 0.309, 27.72], [1.694, 9.374, 26.192], [3.444, 1.457, 27.299], [10.308, 7.576, 23.564], [5.252, 3.792, 24.032], [8.694, 8.004, 27.666], [3.53, 7.642, 23.548], [5.193, 8.002, 27.664], [8.696, 2.751, 27.668], [5.194, 4.119, 26.196], [6.945, 5.239, 25.904], [8.694, 4.126, 26.198], [6.935, 9.388, 22.224], [10.528, 6.037, 22.311], [3.499, 3.7, 22.165], [1.696, 8.003, 27.665], [5.195, 9.373, 26.192], [5.421, 1.287, 23.423], [8.705, 10.372, 22.486], [1.696, 5.562, 27.722], [3.295, 0.805, 22.255], [6.939, 2.712, 25.717], [3.179, 4.414, 18.471], [1.715, 0.046, 22.632], [6.203, 0.393, 17.04], [3.821, 9.966, 15.761], [0.327, 7.536, 16.727], [5.249, 5.347, 17.309], [1.997, 8.124, 16.356], [6.374, 6.874, 21.666], [2.827, 9.543, 19.088], [4.769, 5.546, 18.783], [8.278, 8.786, 19.842], [6.935, 3.959, 22.047], [7.768, 1.553, 21.772], [10.549, 0.738, 22.492], [2.17, 3.274, 17.789], [1.594, 0.434, 19.28], [1.488, 10.101, 20.993], [0.41, -0.074, 18.388], [2.876, 8.187, 20.154], [10.441, 3.544, 22.126], [10.629, 3.453, 20.014], [0.518, 3.534, 18.237], [5.554, 10.212, 15.499], [9.875, 8.655, 21.863], [4.933, 4.343, 12.616], [7.176, 1.766, 17.432], [6.188, 2.919, 18.146], [6.186, 0.965, 14.349], [2.562, 1.702, 18.409], [0.194, 6.01, 16.068], [9.761, 5.614, 14.285], [5.434, 4.532, 20.116], [8.505, 6.423, 14.739], [9.706, 7.762, 20.116], [1.375, 10.182, 14.868], [6.268, 8.829, 15.332], [8.649, 1.229, 24.064], [6.704, 7.914, 20.206], [3.633, 8.762, 21.766], [2.204, 3.188, 16.096], [5.514, 9.078, 20.11], [3.694, 6.971, 19.255], [8.896, 3.802, 20.22]]}, "notes_on_the_results": {"note": "This is one small cell. Its step scatters from cell to cell by 0.6 to 1.2 V, depending on the layer, so only the mean of many is a prediction. A state's shares are as the DFT code divides it among the atoms, and another division would give other shares. In 27 of the 111 cells in the mean, cutting 3 bonds or fewer would part the two films. The other 84 have a mean shift of −0.61 ± 0.08 V."}, "run_times": ["melt and quench of 2 cells with the learned potential PET-MAD, 64 runs (186 atoms): 2,496 to 8,073 s each on 4 vCPUs (AMD EPYC, Intel Xeon).", "r²SCAN relaxation, 127 runs (186 atoms): 136 to 1,476 s each on 16 vCPUs (AMD EPYC, Intel Xeon).", "HSE06 single point, 4 runs (186 atoms): 783 to 1,793 s each on 16 vCPUs (AMD EPYC, Intel Xeon)."]}